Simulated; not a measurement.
{"material": "amorphous SiO₂/largely crystalline HfO₂ with an oxide layer of 75% Pb and 25% Th", "family": "dipole layers between amorphous silica and largely crystalline hafnia", "design": {"dopant": "Pb", "codopant": "Th", "share": 25}, "added_cations_1e14_per_cm2": {"Pb": 5.44, "Th": 1.81}, "method": "Learned potentials made this structure. NEP89 quenched the two films, and PET-MAD relaxed them, and then, with every mass set to 25 u, melted the middle of the stack at 5000 K, held it at 3200 K for 4.5 ps, cooled it to 1400 K in 9 ps and then to 100 K, and relaxed it. r²SCAN at 500 eV (PAW, Γ point, dipole correction) then relaxed it for up to 12 steps, towards 0.12 eV/Å. Atoms tagged 0 stayed where the potentials put them, and those tagged 2 moved as one body. The undoped stacks' and crystalline oxides' values were calculated beforehand in the DFT code, with the same PAW files. A threshold shift is the vacuum step of a blank, which is the same stack with a layer of HfO₂, less this stack's.", "check_against_measurements": "This method missed its check: for six elements, differences between mean shifts were 0.32 V off, where 0.25 was allowed and predicting no change gives 0.44. That supports a large change's direction, and not its size. The other quantities are unchecked. No measured shift was compared for Pb. No measured shift was compared for Th.", "limits": "There is no silicon channel, gate metal or fixed charge, and the layer was put at the interface by hand. The potentials have no explicit long-range electrostatics. PET-MAD's energies favour large dipoles more than r²SCAN's do, so it probably exaggerates differences between layers. The slab's free faces can set its gap. The melt's height is fixed by an assumed volume for each oxide, which the added thickness mostly repeats.", "note": "This is one small glass. Its step scatters from glass to glass by 0.6 to 1.2 V, depending on the layer, so only the mean of many is a prediction. A state's shares are as the DFT code divides it among the atoms, and another division would give other shares.", "zero_of_the_shifts": "The blank only adds HfO₂ to HfO₂, which should shift nothing, yet its vacuum step lies 0.26 ± 0.05 V from that of the stack with no layer, for an unknown cause. So the zero of these shifts is unsure by about that much, and those from the blank were mostly more negative than the measured ones.", "threshold_shift_of_all_cells_V": {"mean": -0.705, "standard_error": 0.078, "cells": 128, "mean_from_the_stack_with_no_layer": -0.44}, "r2SCAN": {"vacuum_step_hafnia_less_silica_eV": -1.558, "slab_gap_eV": 3.642, "highest_filled_state_shares": {"O": 0.91, "Si": 0.02, "Hf": 0.01, "Pb": 0.05, "Th": 0.01}, "lowest_empty_state_shares": {"O": 0.42, "Si": 0.01, "Hf": 0.06, "Pb": 0.49, "Th": 0.01}, "threshold_shift_V": 0.784, "largest_force_left_eV_per_angstrom": 0.1, "dopants": {"Pb": {"effective_coordination_number": 3.53, "oxygen_bond_angstrom": 2.372, "share_of_its_oxygens_on_Si": 0.52, "share_of_its_oxygens_on_Hf": 0.71}, "Th": {"effective_coordination_number": 5.17, "oxygen_bond_angstrom": 2.323, "share_of_its_oxygens_on_Si": 0.82, "share_of_its_oxygens_on_Hf": 0.09}}, "Si_O_Si_bridges": 40, "oxygens_on_one_Si": 16, "O_O_bonds": 0}, "structure_from_the_learned_potentials": {"cell_angstrom": [10.5, 10.5, 30.0], "elements": "O O O O O O Si O O O O Si O Si O O O O O O Si Si O O O Si O O Si Si O O Si O O O Si Si O O O Si O Si O Si O O O O O Si Si Si O O Si Si O Si O Si O Si O O O Si O O O Si O O O Hf O O O Hf Hf Hf O O O Hf Hf O O O O O O O O O O O Hf O O Hf O Hf O Hf O O Hf Hf O O Hf O O Hf Hf Hf O O O O O Hf Hf Hf O O O O O O Hf O O O Hf Hf O O Hf Hf O O Pb Pb O Th O Th Pb O O Pb Pb O O O O O O Pb", "tags": "100011010110110101000100011010111101001101001011100110001101101100100010121122221211212212122221111112212112212121122112222121111212211211122212111111111111111111", "positions_angstrom": [[3.962, 4.816, 14.797], [0.661, 9.747, 8.289], [6.392, 0.08, 6.024], [7.056, 6.276, 7.914], [7.437, 1.578, 13.036], [6.598, 4.386, 9.724], [3.548, 4.322, 8.536], [0.57, 9.722, 13.414], [1.014, 5.761, 5.666], [1.259, 9.392, 10.804], [5.36, 8.215, 12.744], [2.032, 4.522, 5.965], [3.365, 7.304, 11.194], [6.333, 9.577, 10.051], [0.21, 8.219, 6.171], [8.876, 2.145, 9.614], [8.786, 9.761, 7.014], [3.504, 5.332, 9.745], [6.623, 9.384, 8.438], [3.448, 2.837, 9.183], [7.683, 5.137, 8.845], [4.162, 8.575, 11.712], [4.848, 4.446, 7.567], [6.923, 8.059, 6.089], [3.56, 4.6, 5.313], [10.428, 5.571, 9.468], [5.71, 3.121, 11.67], [0.083, 6.417, 8.078], [1.467, 10.402, 9.543], [8.781, 2.547, 8.038], [7.154, 8.401, 10.876], [2.508, 4.923, 12.133], [1.481, 8.88, 12.359], [3.056, 9.392, 12.615], [0.452, 0.403, 5.911], [10.247, 2.624, 11.961], [10.4, 6.648, 6.467], [6.131, 1.59, 6.592], [0.269, 3.971, 9.682], [7.831, 7.392, 13.245], [1.228, 3.154, 5.516], [1.349, 2.073, 15.33], [7.602, 1.926, 7.151], [0.953, 1.858, 6.477], [1.06, 6.294, 10.354], [5.069, 4.354, 5.96], [8.846, 5.784, 9.82], [4.776, 9.258, 10.394], [4.781, 1.038, 12.674], [2.431, 1.623, 7.087], [10.278, 2.245, 7.531], [10.291, 2.544, 10.372], [6.177, 1.55, 12.027], [3.51, 1.493, 8.279], [5.62, 2.829, 5.64], [5.017, 1.381, 7.745], [5.077, 3.882, 15.521], [6.588, 4.462, 11.35], [8.871, 6.285, 5.981], [2.544, 5.966, 10.899], [0.895, 1.369, 9.974], [7.275, 6.494, 6.322], [6.06, 5.966, 11.694], [6.686, 7.404, 12.146], [2.263, 4.556, 7.577], [8.531, 4.134, 7.906], [6.573, 0.57, 10.708], [10.399, 9.663, 6.844], [6.222, 5.468, 5.567], [3.064, 0.186, 9.088], [1.291, 7.344, 12.764], [7.186, 9.444, 6.903], [2.134, 1.051, 18.894], [4.06, 10.227, 24.674], [1.835, 9.067, 19.861], [9.167, 6.681, 19.884], [9.296, 2.581, 22.673], [7.556, 7.787, 24.629], [7.562, 10.23, 24.677], [5.807, 3.828, 24.257], [5.804, 2.379, 20.481], [7.559, 1.17, 23.152], [7.662, 1.815, 20.901], [9.472, 8.866, 19.424], [4.058, 2.534, 24.624], [0.449, 10.38, 19.306], [4.062, 6.414, 23.151], [9.309, 0.05, 22.863], [2.588, 6.094, 18.899], [4.057, 4.978, 24.682], [8.771, 6.9, 17.912], [2.302, 2.574, 22.672], [0.562, 4.974, 24.687], [9.304, 7.828, 22.671], [5.811, 0.051, 22.86], [5.602, 4.261, 20.187], [9.81, 1.773, 18.892], [5.653, 6.749, 18.732], [2.27, 2.27, 20.504], [7.536, 6.768, 20.974], [3.253, 3.364, 19.005], [5.812, 9.08, 24.249], [5.805, 2.578, 22.669], [4.43, 5.132, 18.868], [7.557, 4.979, 24.686], [9.486, 2.874, 20.532], [0.256, 9.889, 17.358], [0.552, 2.532, 24.627], [9.306, 3.829, 24.261], [5.829, 7.661, 20.506], [5.811, 5.299, 22.867], [4.083, 1.492, 21.062], [7.559, 6.418, 23.157], [4.104, 6.708, 20.988], [1.794, 7.672, 15.526], [2.313, 9.076, 24.25], [0.563, 6.412, 23.154], [8.822, 8.934, 17.4], [7.877, 0.287, 17.576], [2.318, 7.823, 22.665], [7.552, 2.536, 24.63], [4.066, 7.785, 24.622], [9.31, 5.302, 22.875], [2.204, 7.324, 20.476], [4.059, 1.165, 23.149], [0.892, 9.351, 15.469], [9.002, 4.644, 19.737], [5.846, 9.482, 19.863], [0.44, 6.553, 20.902], [0.568, 7.782, 24.621], [5.495, 1.699, 18.577], [2.311, 5.296, 22.864], [9.31, 9.081, 24.255], [0.528, 1.197, 21.031], [5.056, 4.485, 17.115], [0.56, 10.223, 24.68], [3.575, 1.816, 17.539], [5.955, 10.208, 18.053], [1.882, 2.79, 16.712], [2.307, 0.048, 22.861], [0.558, 1.164, 23.154], [2.308, 3.828, 24.257], [9.413, 8.839, 15.468], [5.812, 7.827, 22.665], [2.769, 2.576, 12.07], [1.009, 4.526, 18.214], [8.007, 4.342, 12.056], [8.862, 3.358, 13.749], [10.223, 1.82, 15.349], [1.836, 5.648, 14.269], [8.652, 9.474, 13.377], [4.193, 10.42, 17.214], [2.113, 0.582, 15.346], [4.399, 0.027, 14.625], [8.631, 2.267, 17.108], [1.833, 2.968, 14.084], [6.793, 8.656, 17.001], [0.9, 3.72, 20.344], [6.614, 3.917, 15.005], [10.307, 4.863, 14.543], [4.537, 2.313, 15.763], [6.833, 6.409, 16.601]]}, "structure_after_r2SCAN": {"cell_angstrom": [10.5, 10.5, 30.0], "elements": "O O O O O O Si O O O O Si O Si O O O O O O Si Si O O O Si O O Si Si O O Si O O O Si Si O O O Si O Si O Si O O O O O Si Si Si O O Si Si O Si O Si O Si O O O Si O O O Si O O O Hf O O O Hf Hf Hf O O O Hf Hf O O O O O O O O O O O Hf O O Hf O Hf O Hf O O Hf Hf O O Hf O O Hf Hf Hf O O O O O Hf Hf Hf O O O O O O Hf O O O Hf Hf O O Hf Hf O O Pb Pb O Th O Th Pb O O Pb Pb O O O O O O Pb", "tags": "100011010110110101000100011010111101001101001011100110001101101100100010121122221211212212122221111112212112212121122112222121111212211211122212111111111111111111", "positions_angstrom": [[4.172, 4.837, 14.787], [0.661, 9.747, 8.289], [6.392, 0.08, 6.024], [7.056, 6.276, 7.914], [7.534, 1.544, 13.023], [6.608, 4.414, 9.757], [3.548, 4.322, 8.536], [0.652, 9.741, 13.404], [1.014, 5.761, 5.666], [1.296, 9.384, 10.793], [5.409, 8.22, 12.744], [2.032, 4.522, 5.965], [3.422, 7.284, 11.202], [6.372, 9.576, 10.053], [0.21, 8.219, 6.171], [8.891, 2.156, 9.621], [8.786, 9.761, 7.014], [3.518, 5.354, 9.722], [6.623, 9.384, 8.438], [3.448, 2.837, 9.183], [7.683, 5.137, 8.845], [4.209, 8.564, 11.706], [4.848, 4.446, 7.567], [6.923, 8.059, 6.089], [3.56, 4.6, 5.313], [10.437, 5.579, 9.47], [5.806, 3.122, 11.711], [0.083, 6.417, 8.078], [1.476, 10.398, 9.533], [8.781, 2.547, 8.038], [7.2, 8.406, 10.882], [2.556, 4.899, 12.108], [1.534, 8.877, 12.338], [3.108, 9.385, 12.602], [0.452, 0.403, 5.911], [10.347, 2.619, 11.952], [10.4, 6.648, 6.467], [6.131, 1.59, 6.592], [0.284, 3.979, 9.675], [7.89, 7.456, 13.284], [1.228, 3.154, 5.516], [1.618, 2.052, 15.357], [7.602, 1.926, 7.151], [0.953, 1.858, 6.477], [1.082, 6.292, 10.355], [5.069, 4.354, 5.96], [8.853, 5.792, 9.815], [4.814, 9.263, 10.396], [4.867, 1.023, 12.645], [2.431, 1.623, 7.087], [10.278, 2.245, 7.531], [10.322, 2.547, 10.354], [6.268, 1.544, 12.015], [3.51, 1.493, 8.279], [5.62, 2.829, 5.64], [5.017, 1.381, 7.745], [5.338, 3.929, 15.452], [6.679, 4.463, 11.386], [8.871, 6.285, 5.981], [2.57, 5.966, 10.891], [0.909, 1.367, 9.951], [7.275, 6.494, 6.322], [6.159, 5.962, 11.773], [6.757, 7.428, 12.166], [2.263, 4.556, 7.577], [8.531, 4.134, 7.906], [6.633, 0.571, 10.688], [10.399, 9.663, 6.844], [6.222, 5.468, 5.567], [3.064, 0.186, 9.088], [1.345, 7.344, 12.758], [7.186, 9.444, 6.903], [2.634, 1.022, 18.898], [4.602, 10.219, 24.681], [2.332, 9.049, 19.846], [9.697, 6.682, 19.918], [9.838, 2.572, 22.68], [8.098, 7.779, 24.636], [8.104, 10.221, 24.684], [6.349, 3.82, 24.264], [6.322, 2.335, 20.478], [8.1, 1.161, 23.158], [8.188, 1.793, 20.906], [9.965, 8.857, 19.479], [4.599, 2.526, 24.631], [0.944, 10.364, 19.287], [4.604, 6.406, 23.158], [9.851, 0.042, 22.87], [3.101, 6.095, 18.921], [4.598, 4.969, 24.689], [9.247, 6.894, 17.964], [2.844, 2.566, 22.678], [1.104, 4.966, 24.693], [9.846, 7.82, 22.678], [6.353, 0.043, 22.866], [6.086, 4.199, 20.161], [10.318, 1.766, 18.894], [6.193, 6.676, 18.746], [2.791, 2.232, 20.5], [8.067, 6.75, 20.992], [3.7, 3.362, 18.995], [6.353, 9.071, 24.256], [6.347, 2.569, 22.675], [4.914, 5.114, 18.859], [8.099, 4.971, 24.693], [10.01, 2.858, 20.548], [0.655, 9.87, 17.35], [1.094, 2.524, 24.634], [9.848, 3.821, 24.268], [6.35, 7.618, 20.499], [6.352, 5.29, 22.874], [4.606, 1.473, 21.077], [8.101, 6.409, 23.163], [4.635, 6.686, 21.002], [2.06, 7.665, 15.474], [2.855, 9.068, 24.256], [1.105, 6.403, 23.161], [9.231, 8.93, 17.474], [8.287, 0.278, 17.65], [2.86, 7.815, 22.671], [8.093, 2.528, 24.636], [4.608, 7.777, 24.629], [9.852, 5.294, 22.881], [2.735, 7.327, 20.483], [4.601, 1.157, 23.156], [1.159, 9.33, 15.416], [9.538, 4.631, 19.768], [6.26, 9.429, 19.844], [0.985, 6.548, 20.918], [1.109, 7.774, 24.628], [5.946, 1.676, 18.579], [2.852, 5.288, 22.871], [9.852, 9.072, 24.261], [1.052, 1.163, 21.037], [5.409, 4.503, 17.059], [1.102, 10.215, 24.687], [4.024, 1.838, 17.515], [6.354, 10.175, 18.038], [2.225, 2.701, 16.744], [2.849, 0.04, 22.867], [1.1, 1.156, 23.161], [2.85, 3.82, 24.264], [9.701, 8.774, 15.528], [6.354, 7.818, 22.671], [2.82, 2.535, 12.065], [1.495, 4.502, 18.248], [8.127, 4.317, 12.028], [8.996, 3.338, 13.724], [10.488, 1.817, 15.423], [1.977, 5.633, 14.244], [8.734, 9.499, 13.537], [4.622, 10.451, 17.152], [2.367, 0.559, 15.255], [4.64, -0.027, 14.568], [9.029, 2.284, 17.197], [2.027, 2.996, 14.12], [7.208, 8.62, 17.03], [1.418, 3.688, 20.381], [6.87, 3.967, 14.902], [10.45, 4.836, 14.569], [4.854, 2.347, 15.706], [7.334, 6.377, 16.593]]}, "run_times": ["melt and quench of 2 cells with the learned potential PET-MAD, 64 runs (162 atoms): 2,107 to 6,017 s each on 4 vCPUs (AMD EPYC, Intel Xeon).", "r²SCAN relaxation, 128 runs (162 atoms): 150 to 1,161 s each on 16 vCPUs (AMD EPYC, Intel Xeon).", "HSE06 single point, 4 runs (162 atoms): 513 to 1,019 s each on 16 vCPUs (AMD EPYC, Intel Xeon)."]}